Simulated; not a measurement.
{"material": "amorphous SiO₂/largely crystalline HfO₂ with an oxide layer of 75% Ga and 25% Ge", "family": "dipole layers between amorphous silica and largely crystalline hafnia", "design": {"dopant": "Ge", "codopant": "Ga", "share": 75}, "added_cations_1e14_per_cm2": {"Ga": 5.44, "Ge": 1.81}, "method": "Learned potentials made this structure. NEP89 quenched the two films, and PET-MAD relaxed them, and then, with every mass set to 25 u, melted the middle of the stack at 5000 K, held it at 3200 K for 4.5 ps, cooled it to 1400 K in 9 ps and then to 100 K, and relaxed it. r²SCAN at 500 eV (PAW, Γ point, dipole correction) then relaxed it for up to 12 steps, towards 0.12 eV/Å. Atoms tagged 0 stayed where the potentials put them, and those tagged 2 moved as one body. The undoped stacks' and crystalline oxides' values were calculated beforehand in the DFT code, with the same PAW files. A threshold shift is the vacuum step of a blank, which is the same stack with a layer of HfO₂, less this stack's.", "check_against_measurements": "This method missed its check: for six elements, differences between mean shifts were 0.32 V off, where 0.25 was allowed and predicting no change gives 0.44. That supports a large change's direction, and not its size. The other quantities are unchecked. No measured shift was compared for Ga. No measured shift was compared for Ge.", "limits": "There is no silicon channel, gate metal or fixed charge, and the layer was put at the interface by hand. The potentials have no explicit long-range electrostatics. PET-MAD's energies favour large dipoles more than r²SCAN's do, so it probably exaggerates differences between layers. The slab's free faces can set its gap. The melt's height is fixed by an assumed volume for each oxide, which the added thickness mostly repeats.", "note": "This is one small glass. Its step scatters from glass to glass by 0.6 to 1.2 V, depending on the layer, so only the mean of many is a prediction. A state's shares are as the DFT code divides it among the atoms, and another division would give other shares.", "zero_of_the_shifts": "The blank only adds HfO₂ to HfO₂, which should shift nothing, yet its vacuum step lies 0.26 ± 0.05 V from that of the stack with no layer, for an unknown cause. So the zero of these shifts is unsure by about that much, and those from the blank were mostly more negative than the measured ones.", "threshold_shift_of_all_cells_V": {"mean": 0.175, "standard_error": 0.072, "cells": 128, "mean_from_the_stack_with_no_layer": 0.44}, "r2SCAN": {"vacuum_step_hafnia_less_silica_eV": -0.382, "slab_gap_eV": 3.263, "highest_filled_state_shares": {"Si": 0.0, "O": 0.95, "Hf": 0.04, "Ga": 0.01, "Ge": 0.0}, "lowest_empty_state_shares": {"Si": 0.07, "O": 0.58, "Hf": 0.07, "Ga": 0.2, "Ge": 0.07}, "threshold_shift_V": -1.127, "largest_force_left_eV_per_angstrom": 0.088, "dopants": {"Ga": {"effective_coordination_number": 4.05, "oxygen_bond_angstrom": 1.875, "share_of_its_oxygens_on_Si": 0.4, "share_of_its_oxygens_on_Hf": 0.6}, "Ge": {"effective_coordination_number": 3.97, "oxygen_bond_angstrom": 1.772, "share_of_its_oxygens_on_Si": 0.5, "share_of_its_oxygens_on_Hf": 0.38}}, "Si_O_Si_bridges": 41, "oxygens_on_one_Si": 15, "O_O_bonds": 0}, "structure_from_the_learned_potentials": {"cell_angstrom": [10.5, 10.5, 29.0], "elements": "Si O O O O O O Si O Si O O Si O Si Si O O O O O O O Si O Si Si Si O Si O O Si O Si O O O Si Si O O O O O O Si Si O O O O O O Si Si O O O O O Si Si O O O O Si O Si O Si O Hf Hf O Hf Hf Hf O O Hf Hf O O Hf Hf O Hf O O O O O O O Hf O Hf Hf O O O Hf O O O O O O Hf O O Hf O O O Hf O O O Hf O O O Hf O Hf O O O O O O O Hf Hf O Hf Hf O O O O Ga O O Ga O O Ge Ga O O O Ga O O O Ga O O Ga Ge O", "tags": "000101010101000101100110101010011100000101101001111000110010110010111110122221212221221211212122211112212211221111111222222112211121212112212111111111111111111111111", "positions_angstrom": [[4.192, 7.309, 6.432], [10.113, 2.678, 7.108], [5.676, 0.878, 5.31], [4.964, 1.552, 12.194], [7.445, 2.252, 6.815], [3.256, 4.622, 12.411], [2.158, 2.069, 6.586], [6.093, 8.368, 11.973], [2.629, 6.923, 6.204], [9.068, 4.688, 11.129], [1.363, 6.406, 8.532], [3.628, 2.943, 10.694], [7.486, 5.762, 8.766], [6.693, 7.176, 8.653], [5.198, 10.013, 6.129], [8.757, 0.241, 9.84], [8.448, 8.192, 6.565], [7.794, 5.027, 10.165], [9.759, 7.33, 10.319], [10.499, 6.681, 6.165], [5.989, 3.708, 5.442], [1.424, 1.735, 11.044], [2.345, 7.881, 13.661], [3.377, 1.341, 7.382], [10.261, 8.047, 12.771], [1.363, 6.176, 6.905], [0.658, 0.405, 11.511], [5.959, 2.256, 6.192], [5.325, 7.132, 12.846], [1.162, 3.162, 7.268], [6.44, 9.789, 7.15], [7.68, 8.049, 11.853], [0.626, 6.427, 10.012], [10.272, 10.396, 10.258], [8.837, 1.728, 7.413], [5.156, 6.067, 6.072], [8.263, 9.516, 8.968], [6.666, 4.734, 7.812], [5.213, 7.354, 9.27], [0.044, 3.479, 15.161], [4.788, 8.552, 5.526], [5.114, 0.825, 14.709], [4.796, 6.013, 10.092], [4.737, 2.256, 7.292], [5.984, 9.701, 12.868], [1.644, 3.34, 8.824], [6.424, 5.077, 6.218], [5.823, 0.751, 13.272], [5.642, 4.994, 17.888], [4.022, 5.319, 15.133], [3.769, 2.343, 16.423], [8.926, 6.031, 8.083], [8.643, 1.626, 9.02], [3.774, 10.405, 6.798], [3.666, 1.494, 15.074], [9.131, 7.356, 11.843], [4.245, 7.67, 8.029], [7.83, 5.786, 5.718], [5.39, 8.466, 10.508], [1.404, 4.589, 6.581], [8.912, 5.795, 12.329], [1.376, 8.138, 12.41], [8.938, 6.659, 6.572], [8.978, 0.225, 6.8], [8.802, 3.237, 11.789], [2.813, 1.052, 8.879], [0.025, 4.928, 10.427], [2.397, 2.303, 9.867], [1.619, 9.704, 11.963], [4.177, 3.03, 12.273], [7.849, 0.525, 11.151], [8.029, 9.513, 7.358], [8.992, 1.043, 16.295], [9.504, 1.582, 23.263], [4.256, 9.416, 22.162], [0.757, 7.976, 23.687], [6.005, 1.58, 23.264], [0.774, 2.943, 18.545], [9.504, 6.832, 23.262], [4.259, 9.645, 20.023], [2.506, 8.299, 21.87], [7.754, 9.418, 22.166], [2.505, 6.828, 23.259], [6.619, 3.174, 15.853], [0.751, 5.536, 23.629], [0.755, 4.165, 22.161], [9.309, 5.721, 19.448], [7.75, 5.538, 23.636], [2.464, 0.319, 19.518], [0.759, 9.525, 19.903], [7.756, 2.73, 23.69], [0.909, 8.969, 16.103], [6.005, 3.051, 21.874], [0.951, 1.614, 20.067], [7.756, 7.98, 23.69], [4.254, 7.977, 23.688], [7.753, 4.168, 22.164], [2.544, 3.984, 18.27], [0.364, 0.483, 15.996], [5.88, 0.438, 19.559], [7.754, 10.194, 20.063], [2.505, 3.048, 21.869], [4.253, 2.727, 23.688], [4.256, 8.225, 18.107], [7.75, 0.289, 23.638], [9.493, 0.329, 21.679], [4.457, 6.833, 19.534], [10.374, 3.41, 16.788], [0.757, 2.727, 23.688], [2.5, 0.324, 21.677], [2.586, 5.698, 19.486], [7.647, 4.616, 20.107], [4.369, 4.304, 20.016], [8.113, 2.618, 17.213], [1.647, 7.078, 11.151], [2.528, 6.947, 17.864], [9.254, 9.325, 18.165], [0.755, 9.415, 22.162], [9.503, 8.303, 21.874], [6.0, 0.328, 21.678], [0.751, 0.286, 23.631], [4.255, 4.166, 22.161], [2.501, 5.574, 21.677], [9.231, 2.158, 18.867], [7.722, 7.172, 19.546], [6.005, 6.829, 23.263], [5.999, 5.577, 21.676], [4.532, 3.228, 18.084], [1.121, 0.98, 17.734], [0.88, 6.835, 19.816], [4.255, 0.286, 23.634], [1.006, 4.641, 14.603], [6.006, 8.302, 21.875], [4.047, 1.585, 19.235], [9.492, 5.578, 21.677], [7.098, 3.962, 14.217], [9.652, 0.357, 19.602], [9.504, 3.053, 21.874], [2.505, 1.579, 23.261], [0.763, 8.062, 18.203], [4.254, 5.535, 23.633], [5.606, 4.017, 12.552], [6.117, 9.382, 18.257], [0.488, 4.382, 19.909], [7.072, 5.664, 16.872], [9.013, 3.695, 14.588], [3.396, 2.649, 13.822], [2.735, 4.53, 14.224], [8.346, 4.639, 17.652], [4.233, 8.138, 15.875], [8.583, 1.59, 12.324], [4.705, 5.623, 11.843], [2.601, 0.25, 15.11], [9.835, 6.782, 17.822], [10.09, 0.814, 12.706], [2.57, 8.836, 15.246], [2.727, 9.443, 18.035], [6.411, 2.029, 18.333], [6.687, 5.795, 14.978], [5.95, 5.524, 19.761], [0.688, 2.042, 14.795], [6.992, 7.485, 16.934], [5.019, 6.769, 14.845], [7.708, 8.398, 18.266], [7.262, 1.634, 13.486]]}, "structure_after_r2SCAN": {"cell_angstrom": [10.5, 10.5, 29.0], "elements": "Si O O O O O O Si O Si O O Si O Si Si O O O O O O O Si O Si Si Si O Si O O Si O Si O O O Si Si O O O O O O Si Si O O O O O O Si Si O O O O O Si Si O O O O Si O Si O Si O Hf Hf O Hf Hf Hf O O Hf Hf O O Hf Hf O Hf O O O O O O O Hf O Hf Hf O O O Hf O O O O O O Hf O O Hf O O O Hf O O O Hf O O O Hf O Hf O O O O O O O Hf Hf O Hf Hf O O O O Ga O O Ga O O Ge Ga O O O Ga O O O Ga O O Ga Ge O", "tags": "000101010101000101100110101010011100000101101001111000110010110010111110122221212221221211212122211112212211221111111222222112211121212112212111111111111111111111111", "positions_angstrom": [[4.192, 7.309, 6.432], [10.113, 2.678, 7.108], [5.676, 0.878, 5.31], [5.008, 1.68, 12.09], [7.445, 2.252, 6.815], [3.218, 4.735, 12.2], [2.158, 2.069, 6.586], [6.084, 8.48, 11.896], [2.629, 6.923, 6.204], [9.082, 4.699, 11.11], [1.363, 6.406, 8.532], [3.644, 2.987, 10.58], [7.486, 5.762, 8.766], [6.693, 7.176, 8.653], [5.198, 10.013, 6.129], [8.763, 0.245, 9.839], [8.448, 8.192, 6.565], [7.802, 5.003, 10.146], [9.747, 7.341, 10.289], [10.499, 6.681, 6.165], [5.989, 3.708, 5.442], [1.445, 1.756, 11.055], [2.346, 7.924, 13.611], [3.377, 1.341, 7.382], [10.244, 8.072, 12.722], [1.363, 6.176, 6.905], [0.666, 0.426, 11.506], [5.959, 2.256, 6.192], [5.246, 7.282, 12.722], [1.162, 3.162, 7.268], [6.44, 9.789, 7.15], [7.66, 8.098, 11.8], [0.622, 6.447, 10.005], [10.289, 10.438, 10.239], [8.837, 1.728, 7.413], [5.156, 6.067, 6.072], [8.263, 9.516, 8.968], [6.666, 4.734, 7.812], [5.213, 7.354, 9.27], [0.003, 3.798, 14.846], [4.788, 8.552, 5.526], [5.068, 0.974, 14.602], [4.806, 6.008, 10.032], [4.737, 2.256, 7.292], [5.973, 9.813, 12.781], [1.644, 3.34, 8.824], [6.424, 5.077, 6.218], [5.821, 0.865, 13.193], [5.717, 5.499, 17.486], [3.99, 5.47, 14.865], [3.684, 2.576, 16.197], [8.926, 6.031, 8.083], [8.643, 1.626, 9.02], [3.774, 10.405, 6.798], [3.624, 1.691, 14.88], [9.103, 7.384, 11.807], [4.245, 7.67, 8.029], [7.83, 5.786, 5.718], [5.384, 8.531, 10.427], [1.404, 4.589, 6.581], [8.86, 5.822, 12.287], [1.359, 8.159, 12.375], [8.938, 6.659, 6.572], [8.978, 0.225, 6.8], [8.89, 3.231, 11.746], [2.813, 1.052, 8.879], [0.041, 4.953, 10.428], [2.392, 2.306, 9.854], [1.624, 9.718, 11.927], [4.184, 3.141, 12.136], [7.88, 0.534, 11.157], [8.029, 9.513, 7.358], [8.994, 1.42, 15.953], [9.555, 1.992, 22.846], [4.307, 9.826, 21.745], [0.808, 8.387, 23.27], [6.056, 1.991, 22.847], [0.883, 3.335, 18.167], [9.555, 7.242, 22.845], [4.301, 10.026, 19.594], [2.557, 8.709, 21.453], [7.805, 9.829, 21.749], [2.556, 7.239, 22.842], [6.455, 3.462, 15.65], [0.803, 5.946, 23.212], [0.806, 4.575, 21.744], [9.353, 6.091, 19.058], [7.801, 5.948, 23.219], [2.529, 0.726, 19.104], [0.822, 9.934, 19.511], [7.807, 3.141, 23.272], [0.861, 9.257, 15.797], [6.056, 3.461, 21.457], [1.033, 2.023, 19.678], [7.807, 8.39, 23.273], [4.305, 8.387, 23.271], [7.804, 4.578, 21.747], [2.626, 4.392, 17.869], [0.326, 0.77, 15.638], [5.948, 0.828, 19.155], [7.814, 10.585, 19.633], [2.556, 3.459, 21.452], [4.304, 3.138, 23.271], [4.286, 8.641, 17.818], [7.801, 0.699, 23.221], [9.544, 0.74, 21.262], [4.458, 7.228, 19.201], [10.457, 3.826, 16.461], [0.808, 3.137, 23.27], [2.551, 0.735, 21.26], [2.62, 6.085, 19.088], [7.694, 5.012, 19.694], [4.452, 4.691, 19.583], [8.175, 3.031, 16.859], [1.645, 7.112, 11.118], [2.547, 7.366, 17.508], [9.319, 9.75, 17.764], [0.806, 9.825, 21.744], [9.555, 8.713, 21.457], [6.051, 0.738, 21.261], [0.803, 0.696, 23.214], [4.306, 4.576, 21.744], [2.552, 5.984, 21.26], [9.288, 2.587, 18.495], [7.685, 7.534, 19.06], [6.056, 7.239, 22.846], [6.05, 5.988, 21.259], [4.648, 3.625, 17.688], [1.055, 1.318, 17.37], [0.904, 7.223, 19.455], [4.306, 0.696, 23.217], [0.899, 4.957, 14.174], [6.057, 8.712, 21.458], [4.116, 1.986, 18.852], [9.544, 5.988, 21.26], [6.992, 4.216, 14.024], [9.721, 0.784, 19.186], [9.556, 3.463, 21.457], [2.556, 1.99, 22.844], [0.77, 8.458, 17.873], [4.306, 5.945, 23.216], [5.584, 4.151, 12.406], [6.166, 9.745, 17.844], [0.549, 4.782, 19.492], [7.211, 6.165, 16.539], [8.897, 3.913, 14.479], [3.381, 2.818, 13.629], [2.652, 4.728, 13.979], [8.425, 5.042, 17.249], [4.274, 8.414, 15.622], [8.602, 1.612, 12.329], [4.66, 5.756, 11.785], [2.536, 0.476, 14.809], [9.829, 7.21, 17.473], [10.092, 0.779, 12.72], [2.563, 9.072, 15.083], [2.778, 9.871, 17.591], [6.492, 2.446, 18.029], [6.643, 6.059, 14.7], [6.013, 5.965, 19.353], [0.674, 2.378, 14.477], [7.256, 7.965, 16.377], [4.946, 6.968, 14.686], [7.78, 8.814, 17.82], [7.258, 1.715, 13.439]]}, "run_times": ["melt and quench of 2 cells with the learned potential PET-MAD, 64 runs (165 atoms): 2,608 to 5,691 s each on 4 vCPUs (AMD EPYC, Intel Xeon).", "r²SCAN relaxation, 128 runs (165 atoms): 103 to 816 s each on 16 vCPUs (AMD EPYC, Intel Xeon).", "HSE06 single point, 4 runs (165 atoms): 396 to 759 s each on 16 vCPUs (AMD EPYC)."]}